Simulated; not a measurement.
{"property": "XPS core-level shifts at a defect", "host": "Hf₀.₅Zr₀.₅O₂ in hafnia's polar orthorhombic form, with Hf and Zr in alternate (001) planes", "formula": "HfZrO4", "space_group": "Pc", "defect": "F on a site of O next to N on a site of O", "symbol": "F_O–N_O(0)", "charge": 0, "series": ["Core-level shifts of F in Hf₀.₅Zr₀.₅O₂ in hafnia's polar orthorhombic form, with Hf and Zr in alternate (001) planes", "Core-level shifts of N in Hf₀.₅Zr₀.₅O₂ in hafnia's polar orthorhombic form, with Hf and Zr in alternate (001) planes", "Core-level shifts of the host's atoms around a guest on a site of O next to N on a site of O in Hf₀.₅Zr₀.₅O₂ in hafnia's polar orthorhombic form, with Hf and Zr in alternate (001) planes"], "method": "Every value is calculated by DFT, and not measured, in the plane-wave PAW program VASP 6.6.1. The cell has 144 sites, on a lattice from r²SCAN in our DFT code, with one mean-value k-point, a cutoff of 410 eV and the PAW files F, Hf_sv_GW, N, O and Zr_sv. The start is the lowest state of this charge in an earlier search of many sites, shapes and spins, in r²SCAN and HSE06. Its relaxation is in the meta-GGA r²SCAN, as a closed shell. That state's bonds, charges and core levels are used to choose at most three atoms, within 5.5 Å of the defect. On that structure, r²SCAN, the screened hybrid HSE06 and the GGA PBEsol give each one's binding energy as the difference of two total energies (ΔSCF), without and with a whole core hole. Its electron leaves the cell, the valence electrons relax, and the atoms and the other core electrons are held. The hole has no spin, and there is no spin–orbit coupling. Such an energy holds a constant of the PAW file, so only its shift is given, from a reference in the same supercell. Our own code aligns each cell with the perfect one by its far atoms' core levels, and takes out the potential of a charged defect's images, as Kumagai and Oba's point charges (Phys. Rev. B 89, 195205) in the crystal's calculated static permittivity. Bader charges are from critic2, with the smooth valence density summed in the whole density's basins, so they can differ from all-electron ones. The warm-ups start from neutral atoms' density, which in a charged cell draws a harmless warning from VASP's mixer (BRMIX).", "definitions": "A positive shift is to a higher binding energy. It's that between two peaks of one sample, with one Fermi level, in the limit of few defects. A defect that moves the Fermi level also moves all the peaks together, which isn't counted. A charged defect's own potential is counted, with no screening by free carriers or by a nearby defect of the other sign. The initial-state part is from the Kohn–Sham core level in the ground state, and the screening part is the rest, which is negative where the electrons screen the hole better than at the reference. The final state is the one that an SCF with a closed shell reached, and there are no satellites, widths or intensities. Few atoms lie beside a dilute defect, so a shift doesn't show that its peak could be seen. A small v is a vacancy.", "lab_check": "This method missed its lab check, whose mark was a mean miss of 25%. On 36 shifts of a host's atom with one or two known bonds changed, r²SCAN's mean miss was 0.63 eV, or 56% of the measured shifts' mean size (59% in HSE06 and 52% in PBEsol). Of the 34 that were measured at 0.3 eV or more, it gave 33 the right sign and 1 almost no shift, but it gave the smaller shift of Si–H in silicon the wrong sign. All are lines of O, C, Si, Ge or As, so no metal's line was checked, and none was measured at a lone defect in a bulk crystal. They are of the same bond at a surface, at an interface or in a film, where its strain, screening and charge differ. Our shift was too large in 13 of the 14 where our defect was charged (mostly O–H), and too small in 15 of the 22 where it was neutral. On 6 shifts between two forms of a guest, mostly in heavily doped or implanted samples, r²SCAN's mean miss was 2.55 eV (89%), with every sign right. Most of that miss is from two shifts in SiO₂ between forms of opposite charge, which it made about 2.5 times too large.", "known_error": "In our tests in r²SCAN, a cell about twice as large moved 35 shifts at 16 charged defects by a mean 0.02 eV (1.5% of their mean size) and at most 0.08, and 12 shifts at 6 neutral ones by a mean 0.04 eV (6%) and at most 0.15, at a deep defect in silicon. A cutoff of 600 eV with harder PAW files for the light elements moved 20 shifts by a mean 0.01 eV (0.7%). Like atoms' core levels in the perfect cells differ by up to 0.04 eV, and mostly by under 0.01, so a shift of under 0.1 eV means little. Searching 61 defects again, with three times the random moves, found a lower state at 7 of their 183 stable charges (4%).", "notes": ["In our tests on a few gas molecules, this PAW file for Hf, with its frozen core, made Hf 4f shifts from the HfO₂ molecule's line about 0.3 eV (19%) larger than all-electron ΔSCF's in PySCF."], "lines": [{"line": "F 1s", "atom": "F1", "which": "the defect's own F", "neighbours_in_r²SCAN": "2 Zr at 2.12 to 2.33 Å, 1 Hf at 2.26 Å, 1 N at 2.53 Å and 3 O at 2.66 to 2.74 Å", "Bader_charge_in_r²SCAN_e": -0.81, "against": "the line of F_O(+1) in the same crystal", "shift_eV": {"r²SCAN": -0.29, "HSE06": -0.28, "PBEsol": -0.27}, "agreement_between_methods": "The three methods agree on the sign. They span 0.02 eV, or 7% of their mean size.", "parts_in_r²SCAN_eV": {"initial_state": -0.23, "screening": -0.06}, "alignment_and_images_included_in_r²SCAN_eV": -0.13, "reference_sites_in_r²SCAN": [{"neighbours": "2 Hf at 2.14 to 2.28 Å, 1 Zr at 2.32 Å and 5 O at 2.49 to 2.73 Å", "Bader_charge_e": -0.81}]}, {"line": "N 1s", "atom": "N2", "which": "the defect's own N", "neighbours_in_r²SCAN": "2 Zr at 2.10 to 2.20 Å, 2 Hf at 2.12 to 2.17 Å, 1 F at 2.53 Å and 4 O at 2.60 to 2.72 Å", "Bader_charge_in_r²SCAN_e": -1.67, "against": "the line of N_O(-1) in the same crystal", "shift_eV": {"r²SCAN": 0.25, "HSE06": 0.26, "PBEsol": 0.24}, "agreement_between_methods": "The three methods agree on the sign. They span 0.02 eV, or 8% of their mean size.", "parts_in_r²SCAN_eV": {"initial_state": 0.24, "screening": 0.01}, "alignment_and_images_included_in_r²SCAN_eV": 0.14, "reference_sites_in_r²SCAN": [{"neighbours": "2 Hf at 2.09 to 2.18 Å, 2 Zr at 2.10 to 2.17 Å and 4 O at 2.57 to 2.69 Å", "Bader_charge_e": -1.66}]}, {"line": "Hf 4f", "atom": "Hf6", "which": "the Hf whose bonds the defect changes most, or one of several such, which is on or near a site of its own, 2.2 Å from the nearest part of the defect", "neighbours_in_r²SCAN": "5 O at 2.07 to 2.18 Å, 1 N at 2.17 Å and 1 F at 2.26 Å", "Bader_charge_in_r²SCAN_e": 2.62, "against": "the line of Hf in the perfect crystal", "shift_eV": {"r²SCAN": -0.17, "HSE06": -0.17, "PBEsol": -0.15}, "agreement_between_methods": "The three methods agree on the sign. They span 0.02 eV, or 12% of their mean size.", "parts_in_r²SCAN_eV": {"initial_state": -0.1, "screening": -0.07}, "alignment_and_images_included_in_r²SCAN_eV": 0.01, "reference_sites_in_r²SCAN": [{"neighbours": "7 O at 2.04 to 2.25 Å", "Bader_charge_e": 2.66}]}], "structure_in_r²SCAN": {"shape": "One F lies on a 3-fold site of O, with 2 Zr at 2.12 to 2.33 Å, 1 Hf at 2.26 Å, 1 N at 2.53 Å and 3 O at 2.66 to 2.74 Å. One N lies on a 4-fold site of O, with 2 Zr at 2.10 to 2.20 Å, 2 Hf at 2.12 to 2.17 Å, 1 F at 2.53 Å and 4 O at 2.60 to 2.72 Å. Those two atoms are 2.53 Å apart. The site of O that holds F is of kind 4 of 4, which has 2 Zr at 2.04 to 2.16 Å and 1 Hf at 2.13 Å in the perfect crystal. The site of O that holds N is of kind 1 of 4, which has 2 Hf at 2.12 to 2.24 Å and 2 Zr at 2.15 to 2.26 Å in the perfect crystal.", "largest_force_eV_per_Å": 0.03, "triplet_above_the_closed_shell_at_this_structure_and_k_point_eV": 4.43, "nearest_and_most_shifted_atoms": {"columns": "atom, x, y and z (Å from the defect's middle), Bader charge (e), and initial-state shift (eV; F 1s, Hf 4f, N 1s, O 1s and Zr 3d) from its own site in the perfect crystal, or for one of the defect's own atoms from its reference", "rows": ["F1 -0.374 1.178 0.266 -0.81 -0.23", "N2 0.374 -1.178 -0.266 -1.67 +0.24", "Zr3 1.509 0.030 1.021 +2.60 -0.32", "Hf4 1.744 -2.217 -1.498 +2.62 -0.23", "Zr5 -1.253 2.936 1.053 +2.68 +0.27", "Hf6 -0.848 0.002 -1.610 +2.62 -0.10", "Zr7 -1.139 -2.197 0.961 +2.63 -0.24", "O8 0.199 -1.281 -2.860 -1.33 +0.07", "O9 0.209 -1.268 2.336 -1.34 -0.03", "O10 -2.945 1.842 0.304 -1.32 +0.05", "O11 -2.276 -0.825 -0.289 -1.34 +0.00", "O12 2.253 1.782 0.245 -1.33 -0.04", "O13 3.083 -0.911 -0.254 -1.33 +0.01", "O14 0.365 3.764 -0.256 -1.34 +0.06", "O15 0.842 1.144 2.780 -1.33 -0.01", "O16 0.846 1.135 -2.274 -1.32 +0.00", "O17 -2.262 4.221 -0.260 -1.33 +0.13", "O18 -2.447 4.191 2.296 -1.34 +0.25", "O19 3.519 -3.277 -2.269 -1.32 -0.11", "O20 -1.750 -3.262 2.836 -1.32 -0.13"]}, "references": {"F_O(+1)": "One F lies on a 3-fold site of O, with 2 Hf at 2.14 to 2.28 Å, 1 Zr at 2.32 Å and 5 O at 2.49 to 2.73 Å. The site of O that holds F is of kind 3 of 4, which has 2 Hf at 2.04 to 2.13 Å and 1 Zr at 2.17 Å in the perfect crystal.", "N_O(-1)": "One N lies on a 4-fold site of O, with 2 Hf at 2.09 to 2.18 Å, 2 Zr at 2.10 to 2.17 Å and 4 O at 2.57 to 2.69 Å. The site of O that holds N is of kind 1 of 4, which has 2 Hf at 2.12 to 2.24 Å and 2 Zr at 2.15 to 2.26 Å in the perfect crystal."}, "primitive_cell_Å": ["0.0000 5.0511 0.0000", "-0.0077 0.0000 5.0781", "5.2654 0.0000 -0.0080"], "supercell_matrix": [[-2, 1, -1], [1, -2, -1], [-1, -2, 1]], "nearest_image_Å": 12.5}, "run_times": ["r²SCAN relaxation in VASP, with core levels and a triplet's single point, 3 runs (144 atoms): 876 to 1,362 s each on 16 vCPUs (AMD EPYC).", "r²SCAN relaxation of the perfect cell in VASP, with core levels (144 atoms): 748 s on 16 vCPUs (AMD EPYC).", "r²SCAN single point in VASP, and its Bader charges in critic2, 4 runs (144 atoms): 203 to 322 s each on 16 vCPUs (AMD EPYC, Intel Xeon).", "r²SCAN single points without a core hole and with each, in VASP, from a semilocal warm-up, 5 runs (144 atoms): 438 to 1,071 s each on 16 vCPUs (AMD EPYC, Intel Xeon).", "HSE06 single point without a core hole, in VASP, from a semilocal warm-up, 4 runs (144 atoms): 1,034 to 1,847 s each on 16 vCPUs (AMD EPYC, Intel Xeon).", "HSE06 single point with a core hole, in VASP, from a semilocal warm-up, 10 runs (144 atoms): 953 to 1,790 s each on 16 vCPUs (AMD EPYC, Intel Xeon).", "PBEsol single points without a core hole and with each, in VASP, from a semilocal warm-up, 5 runs (144 atoms): 162 to 675 s each on 16 vCPUs (AMD EPYC, Intel Xeon).", "PBEsol single point without a core hole, in VASP, from a semilocal warm-up (144 atoms): 122 s on 16 vCPUs (AMD EPYC)."]}